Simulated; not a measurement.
{"formula": "ScSe5", "space_group": "Cmcm", "property": "Seebeck coefficient against doping and temperature", "of": {"carriers": "electrons"}, "method": {"name": "Boltzmann equation at a constant relaxation time, on r²SCAN's bands with spin–orbit coupling and without rVV10", "program": "The DFT code and BoltzTraP2 26.3.1", "known_error": "In our tests on six undoped semimetals at 300 K, it had the wrong sign in four, and missed the measured coefficients by 9 to 177 μV/K. In later tests with the DFT code on ScAs and WSi₂, whose bands overlap by over 1 eV, it had the right signs, and missed their small coefficients by up to 7 μV/K. Our only test on a doped crystal whose bands overlap by over 0.1 eV in r²SCAN was Cu₃SbSe₄, which is really a semiconductor, and there it missed measured coefficients by up to 340 μV/K."}, "notes": ["Each mass is that of one parabolic band with as many electrons and the same conductivity or Seebeck coefficient. Those are of the electrons alone, and count the undoped crystal's own among them. The Seebeck mass is null where no such band was found.", "While one sign of carrier conducts, the coefficient depends on how the relaxation time changes with energy, and not on its length. The second set of values has scattering in proportion to the density of states, which in doped crystals missed measurements by more, nearly always falling short, and sometimes had the wrong sign. Among undoped semimetals it had the measured sign in CoSi, NbP, NbAs, TaAs and ScAs, but on r²SCAN's bands not in Fe₂VAl.", "Doping only moves the Fermi level in the static crystal's bands, which is crude at 10²¹ per cm³. Phonon drag and polarons are left out, and whether the crystal can be so doped or so heated isn't calculated."], "caution": "Some of these results are doubtful; see the notes after them.", "values": {"seebeck_coefficient_microvolt_per_K": null}, "structure": {"cell": {"a": 3.52, "b": 14.296, "c": 12.259}, "sites": [["Sc", "4c", 0, 0.1765, 0.25], ["Se", "4c", 0, 0.82, 0.25], ["Se", "8f", 0, 0.2835, 0.0632], ["Se", "8f", 0, 0.449, 0.6554]], "relaxed_in": "r²SCAN+rVV10", "starting_structure": "a calculated one from the Alexandria database"}, "ground_state": {"method": "r²SCAN+rVV10", "program": "dft", "energy_above_hull_meV_per_atom": 128, "magnetic_order": "none"}, "notes_on_the_results": {"notes": ["The interpolation misses further points by about 13 meV, which is more than our check allows. So the figures are only a guide, and aren't counted as this crystal's values.", "The undoped crystal's own electrons and holes change the coefficient by 10 μV/K or more up to 10²¹ per cm³ at 300 K, up to 10²¹ at 600 K and up to 10²¹ at 900 K, and the second set's often at heavier doping and lower temperature too. Those values, of which some even have their sign reversed, hang on the overlap, and on giving electrons and holes the same relaxation time. r²SCAN can close a real gap.", "The bands have an overlap of 1.43 eV, against an overlap of 1.44 eV without spin–orbit coupling. A narrow gap or an overlap can change much with the method, and these results with it.", "Within 0.3 eV of their bottom, the conduction bands have minima at a point near k = (0.35, 0.67, 0.5) (2 valleys). Here k is in the reciprocal axes of the conventional cell. Valleys with a barrier of under 15 meV between them count as one.", "BoltzTraP2 interpolated the bands from 809 k-points that symmetry leaves distinct, and misses further points in and around the overlap by about 13 meV.", "If the real crystal has a gap, even HSE06 may leave it too narrow or closed, since the structure was relaxed without one, which can move the bonds that set it.", "The undoped values hang on the overlap, and the coefficient above all on the assumption that electrons and holes have the same relaxation time.", "The values without an axis are for grains of all orientations side by side. It can conduct under 5% as well along b as it does at best, so the coefficient there is of little use, and a few carriers of the other sign can set it.", "No doping that was calculated gives the coefficient the carriers' own sign, so they have no power factor."]}, "run_times": {"this_property": ["r²SCAN single point (12 atoms, 40 k-points): 13 s on 4 vCPUs (AMD EPYC).", "r²SCAN single point (12 atoms, 324 k-points): 10 s on 16 vCPUs (AMD EPYC).", "r²SCAN single point with band energies (12 atoms, 180 k-points, bands at 153 k-points): 26 s on 16 vCPUs (AMD EPYC).", "r²SCAN+SOC single point with band energies, 7 runs (12 atoms, 180 k-points): from 44 s (bands at 48 k-points) to 85 s (bands at 126 k-points) on 16 vCPUs, summing to 8.2 min.", "BoltzTraP2, band interpolation and Boltzmann transport (12 atoms, 19 bands, 809 irreducible k-points): 61 s on 4 vCPUs (AMD EPYC).", "BoltzTraP2, band interpolation and search for valleys (12 atoms, 19 bands, 809 irreducible k-points): 40 s on 4 vCPUs (AMD EPYC).", "Together these used 2.5 vCPU-hours."]}}